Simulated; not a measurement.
{"formula": "Mg2RhGe", "space_group": "P6_3/mmc", "property": "relaxed structure and formation energy", "method": {"name": "r²SCAN", "program": "dft", "known_error": "On alloys and other crystals with few anions or none in our tests, it missed measured formation enthalpies by 0.05 eV per atom and volumes by 1.5% on average. Its competing phases and elements may have used one too. Put on one zero, their energies agreed within 0.13 meV per atom in nine of ten, but about one magnetic run in fifty ended in another state."}, "notes": ["A learned potential took the relaxation's first steps, and DFT finished it. No distortion of lower symmetry was looked for, except any that an order of spins or orbitals brings, so the crystal may be unstable against one.", "The hull is built from a list of measured and predicted phases of these elements, in the same method. Most of those were relaxed by a learned potential and then loosely by DFT, which in a few left the potential's cell as it was.", "In our tests the cohesive energies of 22 transition metals missed by 0.4 eV per atom on average, and a compound carries its elements' errors in proportion.", "The states at the Fermi level are averaged over about 0.1 eV.", "The formation energy is relative to hcp Mg, fcc Rh and diamond Ge.", "Our list of phases has no other structure of this formula, so none was compared."], "values": {"formation_energy_eV_per_atom": -0.52, "energy_above_hull_meV_per_atom": 0, "cohesive_energy_eV_per_atom": 3.71, "band_gap_eV": 0.0, "states_at_fermi_level_per_eV_per_atom": 0.23, "unenhanced_sommerfeld_coefficient_mJ_per_K2_per_mol_of_atoms": 0.55, "density_g_per_cm3": 5.38, "volume_Å3_per_atom": 17.31, "magnetic_order": "none", "dimensions_of_bonding": 3, "is_polar": false, "nearest_neighbours_Å": {"Rh–Ge": 2.46, "Mg–Rh": 2.86}, "neighbours": {"Mg": "4 Rh (3 at 2.86 and 1 at 2.93 Å), 3 Ge at 2.86 Å and 4 Mg (3 at 2.87 and 1 at 2.92 Å)", "Rh": "3 Ge at 2.46 Å and 8 Mg (6 at 2.86 and 2 at 2.93 Å)", "Ge": "3 Rh at 2.46 Å and 6 Mg at 2.86 Å"}, "lowest_mixture_of_other_formulas": [{"formula": "Mg3Rh2Ge2", "space_group": "Pbcm", "share_of_atoms": 0.7, "formation_energy_eV_per_atom": -0.564, "structure_is_by_analogy": true}, {"formula": "Mg2Ge", "space_group": "Fm-3m", "share_of_atoms": 0.15, "formation_energy_eV_per_atom": -0.351, "structure_is_from": "the Materials Project"}, {"formula": "Mg2Rh", "space_group": "I4/mmm", "share_of_atoms": 0.15, "formation_energy_eV_per_atom": -0.429, "structure_is_from": "the Materials Project"}], "energy_above_that_mixture_meV_per_atom": -8}, "structure": {"cell": {"a": 4.268, "c": 8.779}, "sites": [["Mg", "4f", "1/3", "2/3", 0.5838], ["Rh", "2c", "1/3", "2/3", 0.25], ["Ge", "2b", 0, 0, 0.25]], "relaxed_in": "r²SCAN", "before_relaxation": {"source": "a calculated one from the Open Quantum Materials Database", "space_group": "P6_3/mmc", "cell": {"a": 4.309, "c": 8.785}, "sites": [["Mg", "4f", "1/3", "2/3", 0.5822], ["Rh", "2c", "1/3", "2/3", 0.25], ["Ge", "2b", 0, 0, 0.25]]}}, "notes_on_the_results": {"notes": ["The relaxed crystal is itself among the listed phases, one from OQMD.", "No moments survive from a start with parallel spins."]}, "run_times": {"relaxation_and_ground_state": ["The learned potential PET-MAD, first guess at the structure, which DFT may not use (8 atoms): 11 s on 4 vCPUs (AMD EPYC).", "r²SCAN single point, 4 runs (8 atoms): from 6 s (81 k-points, spin-polarised) to 12 s (256 k-points, spin-polarised, light settings) on 4 vCPUs (AMD EPYC), summing to 38 s.", "r²SCAN relaxation (8 atoms, 405 k-points, 5 steps): 26 s on 4 vCPUs (AMD EPYC).", "r²SCAN relaxation (8 atoms, 864 k-points, 4 steps): 10 s on 16 vCPUs (AMD EPYC).", "r²SCAN single point with band energies (8 atoms, 405 k-points, bands at 147 k-points): 21 s on 4 vCPUs (AMD EPYC).", "Together these used 9.1 vCPU-minutes."]}}